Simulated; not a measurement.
{"property": "XPS core-level shifts at a defect", "host": "Hf₀.₅Zr₀.₅O₂ in hafnia's polar orthorhombic form, with Hf and Zr in alternate (001) planes", "formula": "HfZrO4", "space_group": "Pc", "defect": "C on a site of O next to C on a site of O", "symbol": "C_O–C_O(0)", "charge": 0, "series": ["Core-level shifts of C in Hf₀.₅Zr₀.₅O₂ in hafnia's polar orthorhombic form, with Hf and Zr in alternate (001) planes", "Core-level shifts of the host's atoms around a guest on a site of O next to C on a site of O in Hf₀.₅Zr₀.₅O₂ in hafnia's polar orthorhombic form, with Hf and Zr in alternate (001) planes"], "method": "Every value is calculated by DFT, and not measured, in the plane-wave PAW program VASP 6.6.1. The cell has 144 sites, on a lattice from r²SCAN in our DFT code, with one mean-value k-point, a cutoff of 410 eV and the PAW files C, Hf_sv_GW, O and Zr_sv. The start is the lowest state of this charge in an earlier search of many sites, shapes and spins, in r²SCAN and HSE06. Its relaxation is in the meta-GGA r²SCAN, as a closed shell. That state's bonds, charges and core levels are used to choose at most three atoms, within 5.5 Å of the defect. On that structure, r²SCAN, the screened hybrid HSE06 and the GGA PBEsol give each one's binding energy as the difference of two total energies (ΔSCF), without and with a whole core hole. Its electron leaves the cell, the valence electrons relax, and the atoms and the other core electrons are held. The hole has no spin, and there is no spin–orbit coupling. Such an energy holds a constant of the PAW file, so only its shift is given, from a reference in the same supercell. Our own code aligns each cell with the perfect one by its far atoms' core levels, and takes out the potential of a charged defect's images, as Kumagai and Oba's point charges (Phys. Rev. B 89, 195205) in the crystal's calculated static permittivity. Bader charges are from critic2, with the smooth valence density summed in the whole density's basins, so they can differ from all-electron ones. The warm-ups start from neutral atoms' density, which in a charged cell draws a harmless warning from VASP's mixer (BRMIX).", "definitions": "A positive shift is to a higher binding energy. It's that between two peaks of one sample, with one Fermi level, in the limit of few defects. A defect that moves the Fermi level also moves all the peaks together, which isn't counted. A charged defect's own potential is counted, with no screening by free carriers or by a nearby defect of the other sign. The initial-state part is from the Kohn–Sham core level in the ground state, and the screening part is the rest, which is negative where the electrons screen the hole better than at the reference. The final state is the one that an SCF with a closed shell reached, and there are no satellites, widths or intensities. Few atoms lie beside a dilute defect, so a shift doesn't show that its peak could be seen. A small v is a vacancy.", "lab_check": "This method missed its lab check, whose mark was a mean miss of 25%. On 36 shifts of a host's atom with one or two known bonds changed, r²SCAN's mean miss was 0.63 eV, or 56% of the measured shifts' mean size (59% in HSE06 and 52% in PBEsol). Of the 34 that were measured at 0.3 eV or more, it gave 33 the right sign and 1 almost no shift, but it gave the smaller shift of Si–H in silicon the wrong sign. All are lines of O, C, Si, Ge or As, so no metal's line was checked, and none was measured at a lone defect in a bulk crystal. They are of the same bond at a surface, at an interface or in a film, where its strain, screening and charge differ. Our shift was too large in 13 of the 14 where our defect was charged (mostly O–H), and too small in 15 of the 22 where it was neutral. On 6 shifts between two forms of a guest, mostly in heavily doped or implanted samples, r²SCAN's mean miss was 2.55 eV (89%), with every sign right. Most of that miss is from two shifts in SiO₂ between forms of opposite charge, which it made about 2.5 times too large.", "known_error": "In our tests in r²SCAN, a cell about twice as large moved 35 shifts at 16 charged defects by a mean 0.02 eV (1.5% of their mean size) and at most 0.08, and 12 shifts at 6 neutral ones by a mean 0.04 eV (6%) and at most 0.15, at a deep defect in silicon. A cutoff of 600 eV with harder PAW files for the light elements moved 20 shifts by a mean 0.01 eV (0.7%). Like atoms' core levels in the perfect cells differ by up to 0.04 eV, and mostly by under 0.01, so a shift of under 0.1 eV means little. Searching 61 defects again, with three times the random moves, found a lower state at 7 of their 183 stable charges (4%).", "lines": [{"line": "C 1s", "atom": "C1", "which": "the defect's own C", "neighbours_in_r²SCAN": "1 C at 1.36 Å, 2 Zr at 2.19 to 2.23 Å and 2 Hf at 2.45 to 2.82 Å", "Bader_charge_in_r²SCAN_e": -1.04, "against": "the line of C_O(-2) in the same crystal", "shift_eV": {"r²SCAN": 3.19, "HSE06": 3.29, "PBEsol": 2.97}, "agreement_between_methods": "The three methods agree on the sign. They span 0.32 eV, or 10% of their mean size.", "parts_in_r²SCAN_eV": {"initial_state": 3.02, "screening": 0.17}, "alignment_and_images_included_in_r²SCAN_eV": 0.27, "reference_sites_in_r²SCAN": [{"neighbours": "2 Hf at 2.09 to 2.15 Å, 2 Zr at 2.10 to 2.13 Å and 3 O at 2.63 to 2.64 Å", "Bader_charge_e": -1.77}]}, {"line": "C 1s", "atom": "C2", "which": "the defect's own C", "neighbours_in_r²SCAN": "1 C at 1.36 Å, 2 Zr at 2.18 to 2.21 Å and 2 Hf at 2.32 to 2.58 Å", "Bader_charge_in_r²SCAN_e": -1.02, "against": "the line of C_O(-2) in the same crystal", "shift_eV": {"r²SCAN": 2.54, "HSE06": 2.61, "PBEsol": 2.38}, "agreement_between_methods": "The three methods agree on the sign. They span 0.23 eV, or 9% of their mean size.", "parts_in_r²SCAN_eV": {"initial_state": 2.29, "screening": 0.25}, "alignment_and_images_included_in_r²SCAN_eV": 0.27, "reference_sites_in_r²SCAN": [{"neighbours": "2 Hf at 2.09 to 2.15 Å, 2 Zr at 2.10 to 2.13 Å and 3 O at 2.63 to 2.64 Å", "Bader_charge_e": -1.77}]}, {"line": "Zr 3d", "atom": "Zr3", "which": "the Zr whose bonds the defect changes most, or one of several such, which is on or near a site of its own, 2.2 Å from the nearest part of the defect", "neighbours_in_r²SCAN": "5 O at 2.05 to 2.28 Å and 2 C at 2.18 to 2.19 Å", "Bader_charge_in_r²SCAN_e": 2.44, "against": "the line of Zr in the perfect crystal", "note": "With the hole the far atoms feel only part of the charge that they do of a hole in the perfect crystal (75% in PBEsol). So some charge may have fallen towards that hole, or another final state may lie close by, and this shift is less sure.", "shift_eV": {"r²SCAN": -1.72, "HSE06": -1.86, "PBEsol": -1.56}, "agreement_between_methods": "The three methods agree on the sign. They span 0.30 eV, or 18% of their mean size.", "parts_in_r²SCAN_eV": {"initial_state": -1.32, "screening": -0.4}, "alignment_and_images_included_in_r²SCAN_eV": 0.01, "reference_sites_in_r²SCAN": [{"neighbours": "7 O at 2.04 to 2.26 Å", "Bader_charge_e": 2.67}]}], "structure_in_r²SCAN": {"shape": "One C lies 0.75 Å from a 4-fold site of O, with 1 C at 1.36 Å, 2 Zr at 2.19 to 2.23 Å, 2 Hf at 2.45 to 2.82 Å and 3 O at 2.64 to 2.79 Å. One C lies 0.49 Å from a 4-fold site of O, with 1 C at 1.36 Å, 2 Zr at 2.18 to 2.21 Å, 2 Hf at 2.32 to 2.58 Å and 3 O at 2.73 to 2.81 Å. Those two atoms are 1.36 Å apart. Of the host's other atoms, these have drawn together: Zr–O from 3.23 to 2.66 Å. The site of O that holds C is of kind 1 of 4, which has 2 Hf at 2.12 to 2.24 Å and 2 Zr at 2.15 to 2.26 Å in the perfect crystal. The site of O that holds C is of kind 2 of 4, which has 2 Hf at 2.13 to 2.25 Å and 2 Zr at 2.13 to 2.26 Å in the perfect crystal.", "largest_force_eV_per_Å": 0.03, "triplet_above_the_closed_shell_at_this_structure_and_k_point_eV": 1.05, "nearest_and_most_shifted_atoms": {"columns": "atom, x, y and z (Å from the defect's middle), Bader charge (e), and initial-state shift (eV; C 1s, Hf 4f, O 1s and Zr 3d) from its own site in the perfect crystal, or for one of the defect's own atoms from its reference", "rows": ["C1 0.114 0.079 -0.668 -1.04 +3.02", "C2 -0.113 -0.079 0.668 -1.02 +2.29", "Zr3 -1.736 1.131 -0.136 +2.44 -1.32", "Zr4 1.380 -1.595 0.070 +2.46 -0.96", "Hf5 -1.193 -1.336 2.297 +2.61 +0.03", "Hf6 1.426 0.919 -2.561 +2.61 +0.14", "Hf7 1.474 1.002 2.394 +2.62 +0.00", "O8 1.949 1.963 -0.829 -1.30 +0.09", "O9 -0.611 -2.462 -0.894 -1.31 -0.07", "O10 0.511 -2.484 1.798 -1.31 +0.04", "O11 2.585 -0.372 1.218 -1.33 +0.08", "O12 2.771 -0.406 -1.375 -1.34 -0.07", "O13 -2.869 -0.378 1.152 -1.34 -0.05", "Hf14 -1.234 -1.496 -2.586 +2.62 +0.08", "O15 -2.604 -0.385 -1.416 -1.35 -0.05", "O16 -0.755 2.808 -0.805 -1.33 -0.12", "O17 -0.172 -0.057 -3.706 -1.36 +0.18", "O18 3.076 -2.997 1.567 -1.35 +0.18", "O19 -2.123 -3.077 -3.408 -1.31 +0.18", "Zr20 -1.514 0.944 -5.125 +2.67 +0.14", "Hf21 1.426 -4.153 -2.710 +2.65 -0.14"]}, "references": {"C_O(-2)": "One C lies on a 4-fold site of O, with 2 Hf at 2.09 to 2.15 Å, 2 Zr at 2.10 to 2.13 Å and 3 O at 2.63 to 2.64 Å. The site of O that holds C is of kind 1 of 4, which has 2 Hf at 2.12 to 2.24 Å and 2 Zr at 2.15 to 2.26 Å in the perfect crystal."}, "primitive_cell_Å": ["0.0000 5.0511 0.0000", "-0.0077 0.0000 5.0781", "5.2654 0.0000 -0.0080"], "supercell_matrix": [[-2, 1, -1], [1, -2, -1], [-1, -2, 1]], "nearest_image_Å": 12.5}, "run_times": ["r²SCAN relaxation in VASP, with core levels and a triplet's single point, 2 runs (144 atoms): 993 to 1,165 s each on 16 vCPUs (AMD EPYC).", "r²SCAN relaxation of the perfect cell in VASP, with core levels (144 atoms): 748 s on 16 vCPUs (AMD EPYC).", "r²SCAN single point in VASP, and its Bader charges in critic2, 3 runs (144 atoms): 212 to 341 s each on 16 vCPUs (AMD EPYC).", "r²SCAN single points without a core hole and with each, in VASP, from a semilocal warm-up, 4 runs (144 atoms): 470 to 1,071 s each on 16 vCPUs (AMD EPYC, Intel Xeon).", "HSE06 single point without a core hole, in VASP, from a semilocal warm-up, 3 runs (144 atoms): 1,204 to 1,379 s each on 16 vCPUs (AMD EPYC).", "HSE06 single point with a core hole, in VASP, from a semilocal warm-up, 9 runs (144 atoms): 953 to 1,903 s each on 16 vCPUs (AMD EPYC, Intel Xeon).", "PBEsol single points without a core hole and with each, in VASP, from a semilocal warm-up, 4 runs (144 atoms): 320 to 577 s each on 16 vCPUs (AMD EPYC).", "PBEsol single point without a core hole, in VASP, from a semilocal warm-up (144 atoms): 122 s on 16 vCPUs (AMD EPYC)."]}